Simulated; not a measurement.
{"formula": "NaUGeO5", "space_group": "C2/c", "property": "electric field gradients and quadrupole couplings", "method": {"name": "r²SCAN+U (U = 1 eV on uranium)", "program": "dft", "known_error": "In our tests on 74 crystals, none a known magnet or with a U, 83 quadrupole couplings lay typically 10% from the measured ones, but small ones can be far off, and in four salts with nearly degenerate d orbitals Fe's Mössbauer splittings were mostly 1.6 to 3 times too large."}, "notes": ["The gradients are for atoms at rest. Vzz is the tensor's principal value of largest size. A coupling is the size of eQVzz/h, for the isotope's tabulated quadrupole moment Q (Stone, IAEA, INDC(NDS)-0833, 2021). A site's number counts its element's sites in the structure's order.", "Spin–orbit coupling is left out, which can move the gradients at and beside U. In our tests it moved some heavy elements' by next to nothing, and Bi's in Bi₂Se₃ by over half.", "The gradients are those of the magnetic state, whose order, uneven filling of the orbitals or slight distortion can give a site a gradient or an asymmetry that the structure's symmetry forbids. Where it makes a site's atoms differ, the largest is given. An NQR line leaves out the hyperfine field of that order, which would split it.", "The remaining notes are on the crystal's structure and ground state.", "The ground state's moments on uranium are the spins alone, without the orbital moments that spin–orbit coupling brings. The real moments on uranium, and their order, may be quite different, or they may vanish.", "In our tests on UO₂, CeO₂ and CeF₃, the gap in r²SCAN+U was about 1 to 3 eV too narrow (against the measured gaps in Chen and Kaltsoyannis, J. Phys. Chem. C 126, 11426, 2022; Lukens et al., Chemical Science, 2023; and Itoh et al., Journal of Luminescence, 2009).", "With spin–orbit coupling a gap in r²SCAN+U is usually too narrow, so it needn't be nearer the real one than the gap without.", "r²SCAN+U can choose the wrong magnetic order, or give one to a crystal that really has none."], "caution": "Some of these results are doubtful; see the notes after them.", "values": {"sites": {"Na": {"Vzz_1e21_V_per_m2": 1.37, "asymmetry": 0.68, "Vzz_axis": "at 90° to its shortest bond (to O)", "isotope": "23Na", "quadrupole_coupling_size_MHz": 3.45, "highest_NQR_line_MHz": 1.85}, "U": {"Vzz_1e21_V_per_m2": null}, "Ge": {"Vzz_1e21_V_per_m2": -2.0, "asymmetry": 0.91, "isotope": "73Ge", "quadrupole_coupling_size_MHz": 9.47, "highest_NQR_line_MHz": 1.47}, "O1": {"Vzz_1e21_V_per_m2": 1.98, "asymmetry": 0.77, "isotope": "17O", "quadrupole_coupling_size_MHz": 1.23, "highest_NQR_line_MHz": 0.338}, "O2": {"Vzz_1e21_V_per_m2": 8.49, "asymmetry": 0.11, "isotope": "17O", "quadrupole_coupling_size_MHz": 5.25, "highest_NQR_line_MHz": 1.57}, "O3": {"Vzz_1e21_V_per_m2": 8.32, "asymmetry": 0.12, "isotope": "17O", "quadrupole_coupling_size_MHz": 5.15, "highest_NQR_line_MHz": 1.54}}}, "structure": {"cell": {"a": 7.099, "b": 9.297, "c": 7.845, "beta": 114.08}, "sites": [["Na", "4e", 0, 0.334, 0.25], ["U", "4a", 0, 0, 0], ["Ge", "4e", 0, 0.68, 0.25], ["O", "4e", 0, 0.0819, 0.25], ["O", "8f", 0.107, 0.2101, 0.6303], ["O", "8f", 0.1814, 0.4365, 0.9086]], "relaxed_in": "r²SCAN+U (U = 1 eV on uranium)", "starting_structure": "a calculated one from the Alexandria database"}, "ground_state": {"method": "r²SCAN+U", "program": "dft", "energy_above_hull_meV_per_atom": 0, "magnetic_order": "antiferromagnetic"}, "notes_on_the_results": {"notes": ["In 10²¹ V/m², Vzz comes out as −13.3 (asymmetry 0.47) at U. That isn't given as a value, since the f shell may be partly filled, and this calculation can't be relied on for which of its orbitals are filled.", "Where the asymmetry is near 1, Vzz's sign and axis say little.", "The remaining notes are on the crystal's structure and ground state.", "The electrons with a U may settle in several states, and this is the lowest that a search found in this cell."]}, "run_times": {"this_property": ["r²SCAN+U single point with electric field gradients (16 atoms, 160 k-points, spin-polarised): 60 s on 16 vCPUs (Intel Xeon)."]}}